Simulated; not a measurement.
{"formula": "CuNi2Co3S8", "space_group": "R3m", "property": "band gap", "method": {"name": "HSE06, without phonons or spin–orbit coupling", "program": "dft", "known_error": "In our tests HSE06 left no gap in two magnets that are measured to have one of about 1 eV or more."}, "notes": ["The calculation keeps the crystal's symmetry, so it could miss a gap that needs orbitals or charges to order, or atoms to pair.", "The remaining notes are on the crystal's structure and ground state.", "Without a U, r²SCAN can turn an insulating sulfide or selenide with moments into a metal, as r²SCAN did GaV₄S₈ in our tests, though most such metals had no gap in HSE06 either."], "caution": "Some of these results are doubtful; see the notes after them.", "structure": {"cell": {"a": 6.622, "c": 16.33}, "sites": [["Cu", "3a", 0, 0, 0], ["Ni", "3a", 0, 0, 0.2512], ["Ni", "3a", 0, 0, 0.6256], ["Co", "9b", 0.1669, 0.8331, 0.4591], ["S", "3a", 0, 0, 0.3856], ["S", "3a", 0, 0, 0.8638], ["S", "9b", 0.1515, 0.8485, 0.7143], ["S", "9b", 0.178, 0.822, 0.205]], "relaxed_in": "r²SCAN", "starting_structure": "a calculated one from the Alexandria database"}, "values": {"band_gap_eV": 0.0, "sizes_of_the_largest_moments_within_atomic_spheres_μB": {"Ni": 1.36}}, "ground_state": {"method": "r²SCAN", "program": "dft", "energy_above_hull_meV_per_atom": 4, "band_gap_eV": 0.0, "magnetic_order": "antiferromagnetic", "kind_of_order_is_decided_in_this_method": false}, "notes_on_the_results": {"notes": ["The moments change markedly in HSE06: one on Ni is 1.36 μB, against 0.36 μB in r²SCAN.", "HSE06's run for the gap ends with other moments than the ground state's: the moment on one Ni goes from 0.09 to 0.43 μB.", "The remaining notes are on the crystal's structure and ground state.", "The magnetic order is undecided, since the lowest states are too close to rank with confidence. DFT often gives a metal weak moments that the real one lacks, so this one's may not be real."]}, "run_times": {"this_property": ["HSE06 single point with band energies (28 atoms, 32 k-points, bands at 2 k-points, spin-polarised): 2.0 min on 32 vCPUs (AMD EPYC).", "PBEsol+U single point (28 atoms, 16 k-points, spin-polarised): 28 s on 4 vCPUs (AMD EPYC).", "HSE06 single point (28 atoms, 32 k-points, spin-polarised): 2.0 min on 16 vCPUs (AMD EPYC).", "Together these used 98 vCPU-minutes."]}}